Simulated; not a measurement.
{"material": "Hf₄CuSi₄ on β-Ga₂O₃(001)", "family": "contacts to zinc oxide and gallium oxide", "design": {"semiconductor": "beta-Ga2O3", "face": "(001)", "contact": "Hf4CuSi4"}, "name": "Hf₄CuSi₄ on β-Ga₂O₃(001)", "semiconductor": "beta-Ga2O3", "semiconductor_face": "(001)", "contact": "Hf4CuSi4", "contact_structure": "relaxed from COD 7213544", "contact_space_group": "C2/m", "spin": "none, so any magnetic order is left out", "terminating_element": null, "segregated_element": null, "method": "Periodic cells of alternating semiconductor and contact, each with two interfaces and its own orientation of the contact, which takes the strain. The learned potential PET-MAD chose each cell's endings and arrangement. The DFT code then relaxed all but the semiconductor's middle in r²SCAN (PAW, 480 eV). A barrier joins r²SCAN's Fermi level to the bulk's HSE06 band edges through the electrostatic potential in that middle. It and the interface energy are means of the cell's two interfaces. The interface energy is against the bulk semiconductor and the strained contact, whose strain energy is the learned potential's, at the chemical potentials given, which are in the middle of any range that is left free, and against the pure element for any added atoms. That with no reservoir has each cell at the potentials that favour it least, of those that the two crystals allow. A relaxation has settled once its forces are under 0.12 eV/Å and the next step promises under 0.03 eV, or once they are under 0.35 eV/Å and two steps have gained under 0.03 eV.", "check_against_measurements": {"summary": "This method failed its comparison with measurements on such contacts. Against published electron barriers of 28 contacts on ZnO and β-Ga₂O₃, it was 0.57 eV off (root mean square), and 0.28 eV too low on average. The difference between two contacts was 0.75 eV off, which is worse than the 0.25 eV of predicting none, as it makes barriers vary with the metal far more than measured ones do. Compounds and interface energies are unchecked. That comparison came before the search was made to favour stoichiometric faces, and a rerun of most of its cases was still worse than predicting none. The calculated gaps of ZnO and β-Ga₂O₃ are only 2.50 and 4.19 eV, against a measured 3.35 (as quoted in Allen's thesis, University of Canterbury, 2008) and 4.88 (as quoted by Mock et al., Physical Review B 96, 245205, 2017), so hole barriers are probably too low. So these values are this method's, and aren't known to be a real contact's.", "properties": {}}, "notes": ["every interface is clean and at 0 K; the search lets the outer 3 to 4 Å of each crystal mix, which for a reactive metal can take up most or all of the contact, as that may be only 11 Å thick", "the search is short and can miss the lowest arrangement, and the barriers have no image lowering or band bending", "the k-mesh is shifted to leave out the zone's centre, so states at a band's very edge aren't sampled; a negative barrier means that the Fermi level lies in the band, and its size is rough", "in choosing the cells, any more or less O than a stoichiometric face has was priced at whichever end of the semiconductor's range of chemical potentials favours it least"], "caution": "Some of these results are doubtful; see the notes after them.", "electron_barrier_eV": 0.04, "hole_barrier_eV": 4.15, "hse06_band_gap_eV": 4.19, "interface_energy_J_per_m2": -1.53, "interface_energy_with_no_reservoir_J_per_m2": 1.33, "values_are": "means over the cells", "cells_without_a_result": 0, "barrier_standard_error_eV": 0.19, "barrier_standard_error_is": "from the 0.27 eV by which such a contact's cells usually scatter", "chemical_potentials_against_the_elements_eV": {"Ga": -2.61, "O": -1.74, "Hf": -0.6, "Cu": -2.38, "Si": -0.6}, "cells": [{"contact_face": "(001)", "contact_strains_percent": [3.6, -0.6], "area_angstrom2": 74.5, "formula": "Cu4Ga64Hf33O104Si32", "electron_barrier_eV": 0.05, "hole_barrier_eV": 4.14, "interface_energy_J_per_m2": -1.28, "rough_electron_barriers_at_the_semiconductors_upper_and_lower_faces_from_the_field_in_its_middle_eV": [0.41, -0.32], "k_mesh": [4, 4, 1], "largest_force_eV_per_angstrom": 0.088, "relaxation_settled": true, "thickest_mixed_layer_angstrom": 2.4, "contact_atoms": 69, "contact_atoms_over_3.6_angstrom_from_the_semiconductors": 41, "structure_from_the_learned_potential": {"lattice_angstrom": [[4.557, 6.128, 0.0], [-7.596, 6.128, 0.0], [1.604, -5.028, 40.058]], "species": ["Hf", "Hf", "Si", "Si", "Si", "Si", "Hf", "Hf", "Si", "Hf", "Si", "Si", "O", "Hf", "Hf", "Hf", "Si", "Hf", "O", "O", "O", "O", "O", "O", "O", "O", "Ga", "Ga", "O", "O", "O", "Ga", "O", "Ga", "Ga", "Ga", "Ga", "Ga", "O", "O", "O", "O", "O", "O", "O", "O", "Ga", "Ga", "Ga", "Ga", "O", "O", "O", "O", "Ga", "Ga", "Ga", "Ga", "O", "O", "O", "O", "O", "O", "O", "O", "Ga", "Ga", "Ga", "Ga", "O", "O", "O", "O", "Ga", "Ga", "Ga", "Ga", "O", "O", "O", "O", "O", "O", "O", "O", "Ga", "Ga", "Ga", "Ga", "O", "O", "O", "O", "Ga", "Ga", "Ga", "Ga", "O", "O", "O", "O", "O", "O", "O", "O", "Ga", "Ga", "Ga", "Ga", "O", "O", "O", "O", "Ga", "Ga", "Ga", "Ga", "O", "O", "O", "O", "O", "O", "O", "O", "Ga", "Ga", "Ga", "Ga", "O", "O", "O", "O", "Ga", "Ga", "Ga", "Ga", "O", "O", "O", "O", "O", "O", "O", "O", "Ga", "Ga", "Ga", "Ga", "O", "O", "O", "O", "Ga", "Ga", "Ga", "Ga", "O", "O", "O", "O", "O", "O", "O", "O", "Ga", "Ga", "Ga", "O", "Ga", "O", "O", "Ga", "Ga", "O", "Ga", "O", "O", "Hf", "O", "O", "O", "O", "O", "Hf", "Si", "Hf", "Si", "Si", "Si", "Hf", "Ga", "Hf", "Si", "Si", "Si", "Hf", "Hf", "Si", "Hf", "Si", "Si", "Si", "Si", "Hf", "Hf", "Hf", "Hf", "Hf", "Hf", "Hf", "Hf", "Si", "Si", "Si", "Si", "Cu", "Cu", "Cu", "Cu", "Si", "Si", "Si", "Si", "Hf", "Hf", "Hf", "Hf", "Hf", "Hf", "Hf", "Hf", "Si", "Si", "Si", "Si"], "cartesian_positions_angstrom": [[-3.475, 9.385, -15.426], [-0.852, 4.989, -15.363], [-0.343, 1.875, -15.325], [-0.555, 9.73, -15.364], [-3.119, 6.439, -15.32], [2.011, 5.012, -15.286], [-5.856, 6.249, -15.263], [1.467, 7.84, -15.195], [-1.256, 7.617, -14.294], [1.382, 3.049, -13.635], [-1.206, 3.344, -13.418], [-3.999, 7.676, -13.408], [1.917, 7.206, -13.027], [-1.729, 10.0, -12.994], [-3.252, 5.214, -12.688], [3.14, 5.579, -12.602], [-5.989, 6.623, -12.494], [0.237, 7.616, -12.166], [1.757, 4.17, -11.94], [-1.816, 3.828, -11.886], [0.032, 9.73, -11.82], [-3.139, 10.326, -11.645], [-6.029, 6.308, -10.785], [-3.069, 6.008, -10.772], [-0.024, 6.232, -10.762], [3.062, 6.287, -10.69], [1.543, 3.392, -10.252], [-1.553, 3.272, -10.151], [-1.541, 8.394, -10.108], [1.432, 8.368, -10.053], [0.027, 2.374, -10.054], [-3.061, 9.464, -10.022], [-4.563, 8.459, -9.973], [-0.047, 9.465, -9.895], [-1.559, 6.447, -9.581], [-4.53, 6.583, -9.567], [0.021, 0.474, -9.537], [1.531, 6.491, -9.469], [1.531, 4.648, -8.878], [-1.541, 4.61, -8.868], [-3.003, 10.837, -8.809], [-4.592, 4.732, -8.794], [-3.022, 6.744, -8.192], [-6.077, 6.771, -8.176], [-0.019, 6.709, -8.164], [3.035, 6.755, -8.139], [-0.002, 4.82, -7.422], [3.049, 4.853, -7.398], [-6.088, 4.889, -7.377], [-3.038, 4.853, -7.387], [-1.506, 9.052, -7.256], [-3.065, 2.913, -7.247], [-4.536, 9.058, -7.197], [-0.008, 2.916, -7.202], [-6.068, 8.091, -6.819], [-3.023, 8.07, -6.82], [-0.012, 8.04, -6.812], [-1.532, 1.955, -6.802], [-3.039, 11.353, -6.267], [-4.554, 5.223, -6.274], [1.516, 5.186, -6.295], [-1.52, 5.189, -6.29], [-0.003, 7.607, -5.061], [-1.528, 1.489, -5.057], [-3.029, 7.611, -5.069], [-6.075, 7.619, -5.067], [-3.038, 10.878, -4.484], [-4.557, 4.751, -4.484], [1.519, 4.751, -4.484], [-1.519, 4.751, -4.484], [0.0, 3.757, -4.196], [-4.557, 9.885, -4.196], [-3.038, 3.757, -4.196], [-1.519, 9.885, -4.196], [0.0, 1.848, -3.866], [-4.557, 7.976, -3.866], [1.519, 7.976, -3.866], [-1.519, 7.976, -3.866], [-3.038, 12.213, -3.178], [-4.557, 6.085, -3.178], [1.519, 6.085, -3.178], [-1.519, 6.085, -3.178], [0.0, 8.141, -2.462], [-1.519, 2.013, -2.462], [-3.038, 8.141, -2.462], [-6.076, 8.141, -2.462], [0.0, 6.251, -1.775], [3.038, 6.251, -1.775], [-3.038, 6.251, -1.775], [-6.076, 6.251, -1.775], [0.0, 4.341, -1.445], [3.038, 4.341, -1.445], [-3.038, 4.341, -1.445], [-1.519, 10.469, -1.445], [0.0, 9.476, -1.156], [-1.519, 3.348, -1.156], [-3.038, 9.476, -1.156], [1.519, 3.348, -1.156], [0.0, 0.476, -0.616], [-4.557, 6.604, -0.616], [1.519, 6.604, -0.616], [-1.519, 6.604, -0.616], [0.0, 9.008, 0.616], [-1.519, 2.88, 0.616], [-3.038, 9.008, 0.616], [1.519, 2.88, 0.616], [0.0, 0.008, 1.156], [-4.557, 6.136, 1.156], [1.519, 6.136, 1.156], [-1.519, 6.136, 1.156], [0.0, 5.143, 1.445], [3.038, 5.143, 1.445], [-3.038, 5.143, 1.445], [-6.076, 5.143, 1.445], [0.0, 3.233, 1.775], [-4.557, 9.361, 1.775], [-3.038, 3.233, 1.775], [-1.519, 9.361, 1.775], [0.0, 1.343, 2.462], [-4.557, 7.471, 2.462], [1.519, 7.471, 2.462], [-1.519, 7.471, 2.462], [0.0, 9.527, 3.178], [-1.519, 3.399, 3.178], [-3.038, 9.527, 3.178], [1.519, 3.399, 3.178], [0.0, 7.636, 3.866], [-1.519, 1.509, 3.866], [-3.038, 7.636, 3.866], [-6.076, 7.636, 3.866], [0.0, 5.727, 4.196], [3.038, 5.727, 4.196], [-3.038, 5.727, 4.196], [-6.076, 5.727, 4.196], [-4.557, 4.734, 4.484], [-1.519, 4.734, 4.484], [-3.038, 10.861, 4.484], [1.519, 4.734, 4.484], [-0.008, 1.889, 5.062], [-4.551, 7.992, 5.07], [1.528, 8.027, 5.03], [-1.523, 7.982, 5.056], [-4.58, 4.272, 6.26], [-1.511, 4.343, 6.324], [-3.04, 10.401, 6.286], [1.522, 4.249, 6.275], [1.556, 7.518, 6.757], [-1.521, 7.455, 6.789], [-4.556, 7.527, 6.827], [-0.003, 1.457, 6.828], [0.039, 6.514, 7.096], [-6.095, 6.557, 7.155], [3.061, 6.522, 7.162], [-3.05, 6.523, 7.232], [3.043, 4.586, 7.382], [-1.533, 10.765, 7.392], [-3.069, 4.619, 7.382], [0.018, 4.62, 7.451], [-3.0, 2.765, 8.044], [-1.564, 8.831, 8.083], [0.022, 2.795, 8.176], [-4.489, 8.857, 8.182], [-4.593, 4.736, 8.784], [1.625, 4.738, 8.838], [-2.962, 10.896, 8.986], [-1.442, 4.856, 9.235], [0.011, 8.923, 9.246], [-2.995, 8.99, 9.578], [1.59, 2.921, 9.584], [0.046, 7.05, 9.62], [-1.479, 3.042, 9.695], [3.09, 7.263, 9.765], [-5.994, 7.165, 9.802], [1.618, 6.228, 9.876], [0.04, 0.153, 10.033], [-3.123, 7.04, 10.062], [-4.614, 6.02, 10.094], [-3.249, 3.13, 10.648], [-1.389, 8.836, 10.728], [-1.42, 6.377, 10.79], [-4.438, 9.277, 10.86], [0.133, 3.033, 10.894], [1.488, 5.834, 11.651], [-5.235, 5.22, 11.666], [-0.037, 0.256, 11.933], [0.039, 9.402, 12.182], [-4.55, 9.056, 12.607], [0.319, 2.468, 12.851], [0.521, 6.871, 12.86], [-1.784, 4.368, 12.884], [-6.324, 5.692, 12.963], [2.85, 5.572, 13.126], [-2.531, 7.369, 13.356], [-2.437, 2.33, 14.668], [-3.025, 5.206, 14.745], [-0.645, 8.349, 14.759], [1.937, 3.686, 14.816], [-2.789, 10.021, 14.791], [-5.068, 7.087, 14.832], [-0.269, 0.71, 14.917], [-0.146, 5.371, 14.926], [0.527, 7.364, 16.639], [-6.662, 5.807, 16.665], [-1.817, 4.231, 16.648], [-4.413, 8.909, 16.675], [2.601, 5.632, 16.717], [-4.619, 4.091, 16.699], [0.322, 2.599, 16.747], [-2.326, 7.166, 16.651], [-2.787, 10.044, 18.508], [-2.425, 2.371, 18.507], [-5.056, 6.985, 18.495], [-0.148, 5.438, 18.482], [-0.615, 8.249, 18.562], [-0.215, 0.594, 18.59], [-2.887, 5.197, 18.567], [2.063, 3.664, 18.613], [-4.628, 4.142, 19.762], [0.311, 2.608, 19.775], [-2.358, 7.222, 19.773], [2.582, 5.697, 19.771], [-1.442, 1.586, 20.955], [-4.098, 6.166, 20.959], [0.844, 4.617, 20.937], [-1.822, 9.246, 20.977], [-6.836, 5.934, 21.07], [-1.918, 4.382, 21.036], [-4.554, 8.993, 21.066], [0.355, 7.444, 21.021], [-4.654, 4.2, 22.86], [0.284, 2.645, 22.854], [-2.359, 7.245, 22.844], [2.588, 5.718, 22.773], [-2.616, 2.448, 22.866], [-5.168, 7.106, 22.89], [-0.267, 5.545, 22.838], [-2.931, 10.165, 22.934]]}, "structure_relaxed_in_r2scan": {"lattice_angstrom": [[4.557, 6.128, 0.0], [-7.596, 6.128, 0.0], [1.628, -4.981, 40.06]], "species": ["Hf", "Hf", "Si", "Si", "Si", "Si", "Hf", "Hf", "Si", "Hf", "Si", "Si", "O", "Hf", "Hf", "Hf", "Si", "Hf", "O", "O", "O", "O", "O", "O", "O", "O", "Ga", "Ga", "O", "O", "O", "Ga", "O", "Ga", "Ga", "Ga", "Ga", "Ga", "O", "O", "O", "O", "O", "O", "O", "O", "Ga", "Ga", "Ga", "Ga", "O", "O", "O", "O", "Ga", "Ga", "Ga", "Ga", "O", "O", "O", "O", "O", "O", "O", "O", "Ga", "Ga", "Ga", "Ga", "O", "O", "O", "O", "Ga", "Ga", "Ga", "Ga", "O", "O", "O", "O", "O", "O", "O", "O", "Ga", "Ga", "Ga", "Ga", "O", "O", "O", "O", "Ga", "Ga", "Ga", "Ga", "O", "O", "O", "O", "O", "O", "O", "O", "Ga", "Ga", "Ga", "Ga", "O", "O", "O", "O", "Ga", "Ga", "Ga", "Ga", "O", "O", "O", "O", "O", "O", "O", "O", "Ga", "Ga", "Ga", "Ga", "O", "O", "O", "O", "Ga", "Ga", "Ga", "Ga", "O", "O", "O", "O", "O", "O", "O", "O", "Ga", "Ga", "Ga", "Ga", "O", "O", "O", "O", "Ga", "Ga", "Ga", "Ga", "O", "O", "O", "O", "O", "O", "O", "O", "Ga", "Ga", "Ga", "O", "Ga", "O", "O", "Ga", "Ga", "O", "Ga", "O", "O", "Hf", "O", "O", "O", "O", "O", "Hf", "Si", "Hf", "Si", "Si", "Si", "Hf", "Ga", "Hf", "Si", "Si", "Si", "Hf", "Hf", "Si", "Hf", "Si", "Si", "Si", "Si", "Hf", "Hf", "Hf", "Hf", "Hf", "Hf", "Hf", "Hf", "Si", "Si", "Si", "Si", "Cu", "Cu", "Cu", "Cu", "Si", "Si", "Si", "Si", "Hf", "Hf", "Hf", "Hf", "Hf", "Hf", "Hf", "Hf", "Si", "Si", "Si", "Si"], "cartesian_positions_angstrom": [[-3.513, 9.382, -15.395], [-0.898, 4.927, -15.325], [-0.382, 1.855, -15.26], [-0.579, 9.694, -15.356], [-3.138, 6.401, -15.304], [1.956, 4.998, -15.267], [-5.889, 6.215, -15.234], [1.423, 7.768, -15.164], [-1.3, 7.589, -14.283], [1.389, 3.045, -13.595], [-1.13, 3.375, -13.302], [-4.023, 7.647, -13.394], [1.918, 7.266, -13.036], [-1.766, 9.963, -12.988], [-3.27, 5.209, -12.706], [3.191, 5.64, -12.674], [-6.05, 6.709, -12.467], [0.207, 7.632, -12.189], [1.812, 4.249, -11.933], [-1.823, 3.839, -11.812], [0.032, 9.74, -11.818], [-3.127, 10.368, -11.617], [-6.011, 6.272, -10.749], [-3.067, 6.014, -10.743], [-0.021, 6.258, -10.733], [3.07, 6.337, -10.689], [1.552, 3.402, -10.309], [-1.538, 3.258, -10.108], [-1.545, 8.418, -10.038], [1.44, 8.396, -9.966], [0.052, 2.394, -9.944], [-3.071, 9.48, -10.035], [-4.568, 8.475, -9.912], [-0.04, 9.49, -9.93], [-1.561, 6.454, -9.598], [-4.518, 6.588, -9.583], [0.032, 0.471, -9.572], [1.544, 6.494, -9.51], [1.537, 4.653, -8.874], [-1.533, 4.621, -8.825], [-3.011, 10.835, -8.783], [-4.579, 4.72, -8.768], [-3.022, 6.744, -8.163], [-6.074, 6.762, -8.144], [-0.012, 6.708, -8.134], [3.035, 6.753, -8.114], [0.003, 4.832, -7.438], [3.047, 4.862, -7.422], [-6.087, 4.898, -7.388], [-3.032, 4.861, -7.392], [-1.505, 9.064, -7.172], [-3.055, 2.928, -7.153], [-4.538, 9.072, -7.125], [-0.006, 2.936, -7.116], [-6.068, 8.09, -6.826], [-3.025, 8.072, -6.822], [-0.006, 8.039, -6.816], [-1.525, 1.948, -6.801], [-3.041, 11.355, -6.248], [-4.552, 5.231, -6.253], [1.519, 5.19, -6.276], [-1.517, 5.205, -6.265], [-0.001, 7.622, -5.034], [-1.525, 1.499, -5.028], [-3.031, 7.628, -5.042], [-6.074, 7.635, -5.041], [-3.038, 10.878, -4.484], [-4.557, 4.751, -4.484], [1.519, 4.751, -4.484], [-1.519, 4.751, -4.484], [0.0, 3.757, -4.196], [-4.557, 9.885, -4.196], [-3.038, 3.757, -4.196], [-1.519, 9.885, -4.196], [0.0, 1.848, -3.866], [-4.557, 7.976, -3.866], [1.519, 7.976, -3.866], [-1.519, 7.976, -3.866], [-3.038, 12.213, -3.178], [-4.557, 6.085, -3.178], [1.519, 6.085, -3.178], [-1.519, 6.085, -3.178], [0.0, 8.141, -2.462], [-1.519, 2.013, -2.462], [-3.038, 8.141, -2.462], [-6.076, 8.141, -2.462], [0.0, 6.251, -1.775], [3.038, 6.251, -1.775], [-3.038, 6.251, -1.775], [-6.076, 6.251, -1.775], [0.0, 4.341, -1.445], [3.038, 4.341, -1.445], [-3.038, 4.341, -1.445], [-1.519, 10.469, -1.445], [0.0, 9.476, -1.156], [-1.519, 3.348, -1.156], [-3.038, 9.476, -1.156], [1.519, 3.348, -1.156], [0.0, 0.476, -0.616], [-4.557, 6.604, -0.616], [1.519, 6.604, -0.616], [-1.519, 6.604, -0.616], [0.0, 9.008, 0.616], [-1.519, 2.88, 0.616], [-3.038, 9.008, 0.616], [1.519, 2.88, 0.616], [0.0, 0.008, 1.156], [-4.557, 6.136, 1.156], [1.519, 6.136, 1.156], [-1.519, 6.136, 1.156], [0.0, 5.143, 1.445], [3.038, 5.143, 1.445], [-3.038, 5.143, 1.445], [-6.076, 5.143, 1.445], [0.0, 3.233, 1.775], [-4.557, 9.361, 1.775], [-3.038, 3.233, 1.775], [-1.519, 9.361, 1.775], [0.0, 1.343, 2.462], [-4.557, 7.471, 2.462], [1.519, 7.471, 2.462], [-1.519, 7.471, 2.462], [0.0, 9.527, 3.178], [-1.519, 3.399, 3.178], [-3.038, 9.527, 3.178], [1.519, 3.399, 3.178], [0.0, 7.636, 3.866], [-1.519, 1.509, 3.866], [-3.038, 7.636, 3.866], [-6.076, 7.636, 3.866], [0.0, 5.727, 4.196], [3.038, 5.727, 4.196], [-3.038, 5.727, 4.196], [-6.076, 5.727, 4.196], [-4.557, 4.734, 4.484], [-1.519, 4.734, 4.484], [-3.038, 10.861, 4.484], [1.519, 4.734, 4.484], [-0.003, 1.856, 5.026], [-4.552, 7.98, 5.038], [1.525, 7.988, 4.996], [-1.521, 7.972, 5.029], [-4.545, 4.275, 6.247], [-1.511, 4.258, 6.253], [-3.028, 10.395, 6.264], [1.522, 4.244, 6.253], [1.541, 7.477, 6.743], [-1.513, 7.456, 6.796], [-4.548, 7.516, 6.824], [0.006, 1.426, 6.817], [0.023, 6.475, 7.022], [-6.079, 6.529, 7.08], [3.064, 6.496, 7.084], [-3.041, 6.51, 7.143], [3.043, 4.565, 7.389], [-1.501, 10.748, 7.388], [-2.99, 4.6, 7.455], [-0.031, 4.581, 7.468], [-3.063, 2.701, 7.996], [-1.561, 8.833, 8.064], [0.08, 2.735, 8.131], [-4.475, 8.846, 8.15], [-4.585, 4.74, 8.773], [1.615, 4.73, 8.819], [-2.968, 10.895, 8.942], [-1.497, 4.74, 8.899], [0.011, 8.903, 9.245], [-2.992, 8.983, 9.593], [1.583, 2.916, 9.591], [-0.005, 7.02, 9.598], [-1.489, 3.025, 9.679], [3.074, 7.238, 9.718], [-5.991, 7.157, 9.763], [1.583, 6.226, 9.867], [0.039, 0.151, 10.008], [-3.068, 7.027, 10.04], [-4.583, 6.043, 10.086], [-3.229, 3.154, 10.601], [-1.362, 8.845, 10.73], [-1.38, 6.554, 11.0], [-4.442, 9.258, 10.83], [0.085, 3.052, 10.842], [1.42, 5.852, 11.635], [-5.267, 5.243, 11.628], [-0.052, 0.225, 11.894], [0.116, 9.488, 12.191], [-4.604, 9.098, 12.621], [0.342, 2.492, 12.844], [0.573, 6.998, 12.904], [-1.797, 4.439, 12.894], [-6.355, 5.699, 12.94], [2.823, 5.577, 13.096], [-2.587, 7.431, 13.392], [-2.455, 2.378, 14.697], [-3.029, 5.248, 14.779], [-0.663, 8.348, 14.781], [1.921, 3.708, 14.814], [-2.822, 10.057, 14.783], [-5.098, 7.114, 14.809], [-0.315, 0.726, 14.901], [-0.169, 5.43, 14.897], [0.539, 7.364, 16.669], [-6.668, 5.82, 16.666], [-1.786, 4.268, 16.678], [-4.43, 8.919, 16.697], [2.594, 5.637, 16.726], [-4.617, 4.107, 16.701], [0.319, 2.605, 16.743], [-2.332, 7.191, 16.683], [-2.805, 10.063, 18.516], [-2.438, 2.398, 18.518], [-5.081, 7.004, 18.516], [-0.158, 5.464, 18.503], [-0.623, 8.274, 18.583], [-0.231, 0.61, 18.598], [-2.901, 5.223, 18.585], [2.042, 3.676, 18.62], [-4.644, 4.166, 19.78], [0.299, 2.62, 19.805], [-2.371, 7.238, 19.784], [2.566, 5.706, 19.784], [-1.458, 1.599, 20.974], [-4.107, 6.178, 20.985], [0.827, 4.641, 20.958], [-1.838, 9.253, 20.994], [-6.854, 5.94, 21.072], [-1.922, 4.402, 21.042], [-4.563, 9.01, 21.075], [0.353, 7.465, 21.034], [-4.689, 4.213, 22.884], [0.255, 2.673, 22.874], [-2.379, 7.273, 22.875], [2.57, 5.738, 22.784], [-2.637, 2.489, 22.884], [-5.215, 7.128, 22.899], [-0.299, 5.575, 22.854], [-2.974, 10.175, 22.945]]}}, {"contact_face": "(001)", "contact_strains_percent": [3.6, -0.6], "area_angstrom2": 74.5, "formula": "Cu4Ga64Hf31O107Si30", "electron_barrier_eV": 0.03, "hole_barrier_eV": 4.16, "interface_energy_J_per_m2": -1.78, "k_mesh": [4, 4, 1], "largest_force_eV_per_angstrom": 0.031, "relaxation_settled": true, "thickest_mixed_layer_angstrom": 1.4, "contact_atoms": 65, "contact_atoms_over_3.6_angstrom_from_the_semiconductors": 35, "structure_from_the_learned_potential": {"lattice_angstrom": [[4.557, 6.128, 0.0], [-7.596, 6.128, 0.0], [0.296, -4.425, 39.604]], "species": ["Hf", "Si", "Hf", "Si", "Hf", "Hf", "Si", "Si", "O", "Si", "Hf", "Si", "Hf", "Hf", "Hf", "Si", "O", "O", "O", "O", "O", "O", "O", "O", "Ga", "O", "Ga", "O", "O", "Ga", "Ga", "Ga", "O", "Ga", "Ga", "Ga", "O", "O", "O", "O", "O", "O", "O", "O", "Ga", "Ga", "Ga", "Ga", "O", "O", "O", "O", "Ga", "Ga", "Ga", "Ga", "O", "O", "O", "O", "O", "O", "O", "O", "Ga", "Ga", "Ga", "Ga", "O", "O", "O", "O", "Ga", "Ga", "Ga", "Ga", "O", "O", "O", "O", "O", "O", "O", "O", "Ga", "Ga", "Ga", "Ga", "O", "O", "O", "O", "Ga", "Ga", "Ga", "Ga", "O", "O", "O", "O", "O", "O", "O", "O", "Ga", "Ga", "Ga", "Ga", "O", "O", "O", "O", "Ga", "Ga", "Ga", "Ga", "O", "O", "O", "O", "O", "O", "O", "O", "Ga", "Ga", "Ga", "Ga", "O", "O", "O", "O", "Ga", "Ga", "Ga", "Ga", "O", "O", "O", "O", "O", "O", "O", "O", "Ga", "Ga", "Ga", "Ga", "O", "O", "O", "O", "Ga", "Ga", "Ga", "Ga", "O", "O", "O", "O", "O", "O", "O", "O", "Ga", "Ga", "Ga", "Ga", "O", "O", "O", "Ga", "O", "Ga", "Ga", "Ga", "O", "O", "O", "O", "O", "O", "O", "O", "Si", "Hf", "Si", "Hf", "O", "Si", "Hf", "O", "Hf", "Hf", "Hf", "Si", "Si", "Si", "Si", "Hf", "Si", "Si", "Si", "Si", "Hf", "Hf", "Hf", "Hf", "Hf", "Hf", "Hf", "Hf", "Si", "Si", "Si", "Si", "Cu", "Cu", "Cu", "Cu", "Si", "Si", "Si", "Si", "Hf", "Hf", "Hf", "Hf", "Hf", "Hf", "Hf", "Hf", "Si", "Si", "Si", "Si"], "cartesian_positions_angstrom": [[-5.166, 9.233, -14.799], [-5.259, 4.621, -14.844], [-2.4, 4.782, -14.803], [-0.38, 2.93, -14.788], [-0.351, 7.441, -14.707], [-7.519, 6.048, -14.686], [-3.188, 7.511, -14.56], [1.874, 5.944, -14.569], [-1.206, 5.943, -13.459], [-4.048, 3.351, -13.223], [-2.257, 9.553, -13.16], [0.834, 1.882, -13.022], [-1.812, 1.885, -12.784], [0.012, 4.715, -12.529], [-4.698, 6.17, -12.397], [3.375, 5.194, -12.216], [-4.889, 4.048, -11.817], [1.946, 4.377, -11.739], [-1.47, 3.664, -11.639], [-3.158, 10.231, -11.45], [3.189, 6.468, -11.046], [-3.24, 6.232, -10.906], [-0.019, 5.965, -10.802], [-5.944, 6.276, -10.741], [1.626, 3.35, -10.157], [1.476, 8.346, -10.13], [-0.024, 9.431, -10.106], [-1.508, 8.334, -10.073], [-4.534, 8.418, -9.868], [-1.506, 3.188, -9.864], [-1.607, 6.411, -9.806], [-2.998, 9.355, -9.821], [0.122, 2.355, -9.828], [0.11, 0.453, -9.58], [1.418, 6.497, -9.553], [-4.554, 6.539, -9.414], [1.607, 4.692, -8.869], [-1.585, 4.682, -8.836], [-4.564, 4.622, -8.839], [-3.01, 10.863, -8.798], [3.053, 6.794, -8.276], [-3.036, 6.724, -8.183], [0.002, 6.714, -8.185], [-6.057, 6.736, -8.1], [3.046, 4.881, -7.415], [-3.034, 4.836, -7.401], [-0.005, 4.892, -7.384], [-1.528, 10.985, -7.36], [-1.539, 9.037, -7.25], [-3.029, 2.894, -7.263], [-4.532, 9.073, -7.178], [-0.011, 2.965, -7.17], [-0.007, 8.053, -6.846], [-1.51, 1.92, -6.824], [-3.038, 8.036, -6.804], [-6.074, 8.118, -6.804], [-3.05, 11.366, -6.265], [-4.547, 5.18, -6.281], [1.531, 5.229, -6.286], [-1.529, 5.222, -6.274], [-0.003, 7.633, -5.079], [-1.521, 1.482, -5.07], [-3.037, 7.597, -5.055], [-6.075, 7.622, -5.061], [-3.038, 10.878, -4.484], [-4.557, 4.751, -4.484], [1.519, 4.751, -4.484], [-1.519, 4.751, -4.484], [0.0, 3.757, -4.196], [-4.557, 9.885, -4.196], [-3.038, 3.757, -4.196], [-1.519, 9.885, -4.196], [0.0, 1.848, -3.866], [-4.557, 7.976, -3.866], [1.519, 7.976, -3.866], [-1.519, 7.976, -3.866], [-3.038, 12.213, -3.178], [-4.557, 6.085, -3.178], [1.519, 6.085, -3.178], [-1.519, 6.085, -3.178], [0.0, 8.141, -2.462], [-1.519, 2.013, -2.462], [-3.038, 8.141, -2.462], [-6.076, 8.141, -2.462], [0.0, 6.251, -1.775], [3.038, 6.251, -1.775], [-3.038, 6.251, -1.775], [-6.076, 6.251, -1.775], [0.0, 4.341, -1.445], [3.038, 4.341, -1.445], [-3.038, 4.341, -1.445], [-1.519, 10.469, -1.445], [0.0, 9.476, -1.156], [-1.519, 3.348, -1.156], [-3.038, 9.476, -1.156], [1.519, 3.348, -1.156], [0.0, 0.476, -0.616], [-4.557, 6.604, -0.616], [1.519, 6.604, -0.616], [-1.519, 6.604, -0.616], [0.0, 9.008, 0.616], [-1.519, 2.88, 0.616], [-3.038, 9.008, 0.616], [1.519, 2.88, 0.616], [0.0, 0.008, 1.156], [-4.557, 6.136, 1.156], [1.519, 6.136, 1.156], [-1.519, 6.136, 1.156], [0.0, 5.143, 1.445], [3.038, 5.143, 1.445], [-3.038, 5.143, 1.445], [-6.076, 5.143, 1.445], [0.0, 3.233, 1.775], [-4.557, 9.361, 1.775], [-3.038, 3.233, 1.775], [-1.519, 9.361, 1.775], [0.0, 1.343, 2.462], [-4.557, 7.471, 2.462], [1.519, 7.471, 2.462], [-1.519, 7.471, 2.462], [0.0, 9.527, 3.178], [-1.519, 3.399, 3.178], [-3.038, 9.527, 3.178], [1.519, 3.399, 3.178], [0.0, 7.636, 3.866], [-1.519, 1.509, 3.866], [-3.038, 7.636, 3.866], [-6.076, 7.636, 3.866], [0.0, 5.727, 4.196], [3.038, 5.727, 4.196], [-3.038, 5.727, 4.196], [-6.076, 5.727, 4.196], [-4.557, 4.734, 4.484], [-1.519, 4.734, 4.484], [-3.038, 10.861, 4.484], [1.519, 4.734, 4.484], [-0.0, 1.883, 5.054], [-4.562, 7.998, 5.059], [1.522, 8.003, 5.04], [-1.518, 7.995, 5.056], [-4.558, 4.273, 6.273], [-1.512, 4.288, 6.282], [-3.035, 10.382, 6.27], [1.512, 4.284, 6.285], [1.532, 7.533, 6.785], [0.002, 1.429, 6.807], [-1.522, 7.528, 6.809], [-4.566, 7.543, 6.818], [-3.047, 6.558, 7.18], [3.05, 6.547, 7.168], [0.011, 6.57, 7.196], [-6.09, 6.556, 7.194], [3.04, 4.618, 7.391], [-1.518, 10.749, 7.392], [-3.037, 4.639, 7.402], [-0.003, 4.654, 7.422], [-3.029, 2.738, 8.104], [-4.567, 8.874, 8.167], [0.017, 2.752, 8.173], [-1.52, 8.845, 8.167], [-3.042, 10.9, 8.817], [-4.572, 4.798, 8.823], [-1.5, 4.832, 8.849], [1.518, 4.808, 8.87], [0.002, 9.016, 9.452], [-1.493, 2.955, 9.505], [-3.09, 9.04, 9.549], [1.504, 2.959, 9.588], [3.096, 7.188, 9.9], [-3.045, 7.171, 9.971], [-6.024, 7.189, 9.974], [-7.552, 6.192, 9.96], [0.021, 7.154, 10.033], [1.573, 6.189, 10.075], [-4.528, 6.136, 10.101], [-1.51, 6.158, 10.171], [-3.05, 3.242, 10.607], [-1.535, 9.391, 10.731], [-4.59, 9.406, 10.806], [-0.048, 3.262, 10.838], [-2.672, 11.556, 11.656], [-4.64, 5.162, 11.751], [1.895, 5.642, 11.83], [-1.749, 5.51, 11.841], [-1.482, 10.343, 12.087], [-2.869, 4.073, 12.387], [0.03, 3.066, 12.65], [2.626, 3.66, 12.76], [1.604, 8.087, 13.006], [1.267, 6.498, 13.107], [-7.059, 6.602, 13.347], [-3.58, 8.55, 13.524], [-2.162, 9.718, 14.752], [-4.224, 7.039, 14.818], [-1.689, 2.227, 14.812], [3.276, 5.449, 14.854], [-1.416, 7.019, 14.953], [-3.865, 4.036, 14.943], [1.137, 2.433, 15.008], [0.465, 5.119, 15.062], [-5.036, 4.946, 16.716], [2.158, 6.446, 16.747], [-2.704, 7.961, 16.781], [-0.131, 3.301, 16.846], [-7.137, 6.592, 16.791], [0.118, 8.191, 16.844], [-4.838, 9.671, 16.862], [-2.168, 5.099, 16.837], [-1.727, 2.182, 18.636], [-2.089, 9.877, 18.604], [0.568, 5.264, 18.63], [-4.356, 6.811, 18.609], [-3.909, 4.022, 18.693], [3.307, 5.522, 18.686], [-1.608, 7.062, 18.73], [1.045, 2.432, 18.732], [0.134, 8.105, 19.905], [-4.802, 9.631, 19.909], [-2.147, 5.049, 19.916], [-7.091, 6.545, 19.886], [-3.062, 10.652, 21.1], [-0.395, 6.076, 21.116], [-5.336, 7.61, 21.075], [-2.676, 3.04, 21.056], [2.346, 6.303, 21.176], [-2.592, 7.836, 21.192], [0.08, 3.266, 21.182], [-4.873, 4.808, 21.165], [0.189, 8.12, 22.926], [-4.804, 9.536, 23.022], [-2.15, 4.972, 23.002], [-7.046, 6.523, 22.927], [-1.933, 9.727, 23.003], [0.74, 5.121, 23.046], [-4.254, 6.712, 23.02], [-1.571, 2.119, 22.939]]}, "structure_relaxed_in_r2scan": {"lattice_angstrom": [[4.557, 6.128, 0.0], [-7.596, 6.128, 0.0], [0.336, -4.456, 39.599]], "species": ["Hf", "Si", "Hf", "Si", "Hf", "Hf", "Si", "Si", "O", "Si", "Hf", "Si", "Hf", "Hf", "Hf", "Si", "O", "O", "O", "O", "O", "O", "O", "O", "Ga", "O", "Ga", "O", "O", "Ga", "Ga", "Ga", "O", "Ga", "Ga", "Ga", "O", "O", "O", "O", "O", "O", "O", "O", "Ga", "Ga", "Ga", "Ga", "O", "O", "O", "O", "Ga", "Ga", "Ga", "Ga", "O", "O", "O", "O", "O", "O", "O", "O", "Ga", "Ga", "Ga", "Ga", "O", "O", "O", "O", "Ga", "Ga", "Ga", "Ga", "O", "O", "O", "O", "O", "O", "O", "O", "Ga", "Ga", "Ga", "Ga", "O", "O", "O", "O", "Ga", "Ga", "Ga", "Ga", "O", "O", "O", "O", "O", "O", "O", "O", "Ga", "Ga", "Ga", "Ga", "O", "O", "O", "O", "Ga", "Ga", "Ga", "Ga", "O", "O", "O", "O", "O", "O", "O", "O", "Ga", "Ga", "Ga", "Ga", "O", "O", "O", "O", "Ga", "Ga", "Ga", "Ga", "O", "O", "O", "O", "O", "O", "O", "O", "Ga", "Ga", "Ga", "Ga", "O", "O", "O", "O", "Ga", "Ga", "Ga", "Ga", "O", "O", "O", "O", "O", "O", "O", "O", "Ga", "Ga", "Ga", "Ga", "O", "O", "O", "Ga", "O", "Ga", "Ga", "Ga", "O", "O", "O", "O", "O", "O", "O", "O", "Si", "Hf", "Si", "Hf", "O", "Si", "Hf", "O", "Hf", "Hf", "Hf", "Si", "Si", "Si", "Si", "Hf", "Si", "Si", "Si", "Si", "Hf", "Hf", "Hf", "Hf", "Hf", "Hf", "Hf", "Hf", "Si", "Si", "Si", "Si", "Cu", "Cu", "Cu", "Cu", "Si", "Si", "Si", "Si", "Hf", "Hf", "Hf", "Hf", "Hf", "Hf", "Hf", "Hf", "Si", "Si", "Si", "Si"], "cartesian_positions_angstrom": [[-5.202, 9.281, -14.781], [-5.356, 4.59, -14.848], [-2.414, 4.81, -14.747], [-0.42, 2.923, -14.775], [-0.406, 7.453, -14.68], [-7.585, 6.053, -14.593], [-3.224, 7.521, -14.598], [1.833, 5.949, -14.599], [-1.157, 5.92, -13.444], [-4.064, 3.359, -13.2], [-2.292, 9.516, -13.131], [0.831, 1.92, -12.983], [-1.857, 1.88, -12.829], [0.025, 4.652, -12.561], [-4.777, 6.172, -12.498], [3.38, 5.26, -12.196], [-4.944, 4.031, -11.813], [1.943, 4.431, -11.723], [-1.495, 3.677, -11.622], [-3.178, 10.266, -11.425], [3.154, 6.461, -10.906], [-3.272, 6.239, -10.877], [-0.01, 5.963, -10.791], [-5.95, 6.289, -10.7], [1.608, 3.346, -10.194], [1.458, 8.373, -10.011], [-0.042, 9.437, -10.116], [-1.525, 8.329, -10.015], [-4.554, 8.449, -9.781], [-1.513, 3.206, -9.879], [-1.632, 6.389, -9.944], [-3.014, 9.372, -9.837], [0.111, 2.374, -9.738], [0.113, 0.458, -9.59], [1.434, 6.488, -9.582], [-4.554, 6.547, -9.436], [1.6, 4.683, -8.852], [-1.581, 4.706, -8.823], [-4.571, 4.612, -8.806], [-2.999, 10.852, -8.757], [3.071, 6.775, -8.191], [-3.083, 6.722, -8.127], [0.065, 6.716, -8.133], [-6.059, 6.735, -8.063], [3.048, 4.899, -7.421], [-3.032, 4.865, -7.412], [0.001, 4.913, -7.408], [-1.52, 10.992, -7.37], [-1.529, 9.041, -7.16], [-3.018, 2.931, -7.156], [-4.533, 9.096, -7.086], [-0.008, 2.991, -7.083], [0.012, 8.055, -6.846], [-1.503, 1.931, -6.817], [-3.041, 8.04, -6.804], [-6.073, 8.124, -6.812], [-3.04, 11.368, -6.238], [-4.549, 5.19, -6.253], [1.534, 5.228, -6.257], [-1.522, 5.239, -6.252], [0.001, 7.644, -5.045], [-1.518, 1.498, -5.034], [-3.037, 7.615, -5.023], [-6.075, 7.639, -5.034], [-3.038, 10.878, -4.484], [-4.557, 4.751, -4.484], [1.519, 4.751, -4.484], [-1.519, 4.751, -4.484], [0.0, 3.757, -4.196], [-4.557, 9.885, -4.196], [-3.038, 3.757, -4.196], [-1.519, 9.885, -4.196], [0.0, 1.848, -3.866], [-4.557, 7.976, -3.866], [1.519, 7.976, -3.866], [-1.519, 7.976, -3.866], [-3.038, 12.213, -3.178], [-4.557, 6.085, -3.178], [1.519, 6.085, -3.178], [-1.519, 6.085, -3.178], [0.0, 8.141, -2.462], [-1.519, 2.013, -2.462], [-3.038, 8.141, -2.462], [-6.076, 8.141, -2.462], [0.0, 6.251, -1.775], [3.038, 6.251, -1.775], [-3.038, 6.251, -1.775], [-6.076, 6.251, -1.775], [0.0, 4.341, -1.445], [3.038, 4.341, -1.445], [-3.038, 4.341, -1.445], [-1.519, 10.469, -1.445], [0.0, 9.476, -1.156], [-1.519, 3.348, -1.156], [-3.038, 9.476, -1.156], [1.519, 3.348, -1.156], [0.0, 0.476, -0.616], [-4.557, 6.604, -0.616], [1.519, 6.604, -0.616], [-1.519, 6.604, -0.616], [0.0, 9.008, 0.616], [-1.519, 2.88, 0.616], [-3.038, 9.008, 0.616], [1.519, 2.88, 0.616], [0.0, 0.008, 1.156], [-4.557, 6.136, 1.156], [1.519, 6.136, 1.156], [-1.519, 6.136, 1.156], [0.0, 5.143, 1.445], [3.038, 5.143, 1.445], [-3.038, 5.143, 1.445], [-6.076, 5.143, 1.445], [0.0, 3.233, 1.775], [-4.557, 9.361, 1.775], [-3.038, 3.233, 1.775], [-1.519, 9.361, 1.775], [0.0, 1.343, 2.462], [-4.557, 7.471, 2.462], [1.519, 7.471, 2.462], [-1.519, 7.471, 2.462], [0.0, 9.527, 3.178], [-1.519, 3.399, 3.178], [-3.038, 9.527, 3.178], [1.519, 3.399, 3.178], [0.0, 7.636, 3.866], [-1.519, 1.509, 3.866], [-3.038, 7.636, 3.866], [-6.076, 7.636, 3.866], [0.0, 5.727, 4.196], [3.038, 5.727, 4.196], [-3.038, 5.727, 4.196], [-6.076, 5.727, 4.196], [-4.557, 4.734, 4.484], [-1.519, 4.734, 4.484], [-3.038, 10.861, 4.484], [1.519, 4.734, 4.484], [-0.001, 1.869, 5.026], [-4.561, 7.986, 5.034], [1.521, 7.99, 5.016], [-1.517, 7.982, 5.031], [-4.558, 4.268, 6.252], [-1.512, 4.277, 6.257], [-3.032, 10.376, 6.248], [1.516, 4.276, 6.263], [1.53, 7.531, 6.788], [-0.001, 1.428, 6.807], [-1.52, 7.53, 6.812], [-4.565, 7.541, 6.822], [-3.045, 6.545, 7.105], [3.048, 6.532, 7.084], [0.009, 6.55, 7.116], [-6.089, 6.543, 7.11], [3.042, 4.608, 7.406], [-1.515, 10.74, 7.406], [-3.034, 4.629, 7.414], [-0.001, 4.639, 7.43], [-3.036, 2.74, 8.075], [-4.554, 8.877, 8.132], [0.014, 2.755, 8.132], [-1.51, 8.849, 8.139], [-3.038, 10.91, 8.786], [-4.567, 4.803, 8.795], [-1.506, 4.836, 8.806], [1.523, 4.809, 8.84], [0.007, 9.018, 9.476], [-1.491, 2.957, 9.527], [-3.102, 9.04, 9.57], [1.495, 2.959, 9.623], [3.09, 7.173, 9.804], [-3.038, 7.156, 9.911], [-6.005, 7.175, 9.876], [-7.546, 6.203, 9.964], [0.024, 7.139, 9.962], [1.578, 6.182, 10.086], [-4.518, 6.124, 10.123], [-1.506, 6.149, 10.172], [-3.047, 3.246, 10.587], [-1.535, 9.382, 10.702], [-4.588, 9.4, 10.767], [-0.046, 3.247, 10.787], [-2.66, 11.558, 11.613], [-4.616, 5.146, 11.732], [1.919, 5.635, 11.808], [-1.728, 5.475, 11.805], [-1.477, 10.368, 12.057], [-2.808, 4.016, 12.436], [0.037, 3.021, 12.703], [2.618, 3.638, 12.77], [1.624, 8.059, 12.936], [1.321, 6.477, 13.129], [-7.026, 6.55, 13.4], [-3.56, 8.586, 13.467], [-2.126, 9.687, 14.702], [-4.203, 7.075, 14.78], [-1.654, 2.196, 14.821], [3.297, 5.442, 14.855], [-1.421, 6.982, 14.927], [-3.861, 4.025, 14.917], [1.142, 2.414, 14.999], [0.462, 5.085, 15.043], [-5.044, 4.952, 16.71], [2.125, 6.441, 16.742], [-2.738, 7.966, 16.78], [-0.156, 3.306, 16.845], [-7.171, 6.579, 16.816], [0.08, 8.186, 16.835], [-4.87, 9.674, 16.853], [-2.191, 5.114, 16.833], [-1.745, 2.187, 18.624], [-2.1, 9.879, 18.592], [0.545, 5.253, 18.626], [-4.37, 6.806, 18.61], [-3.926, 4.01, 18.683], [3.288, 5.51, 18.686], [-1.634, 7.057, 18.73], [1.03, 2.436, 18.723], [0.108, 8.105, 19.896], [-4.834, 9.628, 19.934], [-2.161, 5.029, 19.899], [-7.106, 6.545, 19.866], [-3.07, 10.647, 21.085], [-0.411, 6.067, 21.096], [-5.363, 7.61, 21.083], [-2.707, 3.026, 21.056], [2.326, 6.305, 21.162], [-2.609, 7.829, 21.189], [0.045, 3.257, 21.178], [-4.895, 4.809, 21.149], [0.176, 8.073, 22.932], [-4.791, 9.533, 22.996], [-2.144, 4.947, 22.983], [-7.058, 6.479, 22.922], [-1.929, 9.715, 22.99], [0.736, 5.123, 23.021], [-4.233, 6.692, 23.02], [-1.588, 2.099, 22.955]]}}], "notes_on_the_results": {"notes": ["in cells 1 and 2 one or more of the contact's atoms have at least four O neighbours, as in their oxide, which the mixed layer's thickness can miss; the barrier is that of this reacted interface", "in cells 1 and 2 the two interfaces together hold much more O than the semiconductor's formula gives, as the search could add and remove atoms; a real contact with less O to draw on could have another barrier", "at electron barriers under 0.31 eV the Fermi level is inside r²SCAN's own conduction band, whose electrons may hold the barrier up", "in 1 of its 2 cells the two crystals have mixed, so the interface isn't abrupt: the barrier there is that of the mixed layer found, and not of the contact's own crystal and face, and the interface energy includes the heat of that reaction, as far as this thin cell and short search let it go", "the search could add or remove atoms at the chemical potentials given, as if from a reservoir, and the interface energy includes what that gained; had the two crystals been their only source, with pure elements left over, the same cells would give 1.33 J/m², or less if those elements reacted in turn", "the valence edge is the highest level on the k-mesh, without spin–orbit coupling, so the gap and the hole barrier may be a little over this method's converged values"]}, "run_times": ["structure search with the learned potential PET-MAD, 2 runs (236 to 237 atoms): 1,134 to 1,302 s each on 16 vCPUs (AMD EPYC).", "r²SCAN relaxation, 2 runs (236 to 237 atoms): 376 to 1,009 s each on 16 vCPUs (Intel Xeon).", "r²SCAN single point (237 atoms): 1,477 s on 60 vCPUs (Intel Xeon).", "r²SCAN single point (236 atoms): 288 s on 60 vCPUs (Intel Xeon)."]}